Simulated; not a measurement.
{"material": "amorphous Hf₆₆Si₂₉Al₅ oxide", "family": "optical oxide films and glasses", "design": {"base": "Hf", "second": "Si", "second_percent": 29, "third": "Al", "third_percent": 5, "fourth": null, "fourth_percent": 0}, "nominal_atomic_percent": {"Al": 1.68, "Hf": 22.18, "O": 66.39, "Si": 9.75}, "method": "One cell of this glass, which learned potentials quenched from the melt and DFT then relaxed. One cell's values scatter about the glass's. Springs kept the hot anions from pairing. So fast a quench leaves more disorder than a real glass has, and the composition may really crystallise or unmix. VASP then calculated the cells in r²SCAN+rVV10 at one k-point, without spin. A cell counts as relaxed if no force is over 0.15 eV/Å. A learned potential proposes how the ions follow a strain or a field, and directions in which it slides are pinned. That can leave one cell's modulus a fifth too high. The moduli are Voigt's averages, an upper bound. Neighbours are counted within 1.32 times the cation's usual distance to its three nearest anions, and their means are over the cations. The mean bond length averages each kind of bond's median. The formation energy is from the elements' crystals and molecules, whose runs had their own cutoff and k-meshes, with no correction. The electrons' responses are plain r²SCAN's. The spectrum is of independent electrons on a finer mesh, with the empty bands raised by HSE06's shift. Tauc's line is fitted where α is 30,000 to 200,000 per cm, and no gap is given where it ends well below the cells' lowest transitions. The index is at 633 nm, from ε∞ in a finite field, with that spectrum's dispersion.", "check_against_measurements": {"summary": "Against measurements on dense films and bulk glasses of oxides and oxynitrides, this method's mean error, and its root-mean-square error in a change, were: density 1% low and 5% (45 cases); Young's modulus 18% low and 21% (29 cases); index 1% high and 3% (34 cases); dielectric constant κ 3% low and 37% (76 cases); Tauc gap 13% low and 23% (31 cases, and 1 with no value). Over amorphous materials of all sorts, they were 1% high and 2% for 50 bond lengths, and 1% high and 13% for 53 coordination numbers. No formation energy or thermal conductivity was compared.", "properties": {"density": {"bar": "met", "least_change_taken_as_resolved": "12%"}, "Young's modulus": {"bar": "missed, with an error in a change of 21% (23% among films), against a bar of 11% and 64% for predicting no change", "least_change_taken_as_resolved": "26%"}, "refractive index": {"bar": "missed, with an error in a change of 4.1% among films, against a bar of 3.5% and 19% for predicting no change", "least_change_taken_as_resolved": "7%"}, "dielectric constant κ": {"bar": "missed, with an error in a change of 37% (45% among films), against a bar of 15% and 90% for predicting no change", "least_change_taken_as_resolved": "57%"}, "Tauc gap": {"bar": "missed, with an error in a change of 23%, against a bar of 9% and 39% for predicting no change", "least_change_taken_as_resolved": "26%"}, "mean bond length": {"bar": "missed, with an error in a change of 2.7% among films, against a bar of 2% and 22% for predicting no change", "least_change_taken_as_resolved": "4%"}, "mean coordination number": {"bar": "missed, with an error in a change of 13% (15% among films), against a bar of 10% and 69% for predicting no change", "least_change_taken_as_resolved": "17%"}}}, "atoms_in_the_cell": {"Hf": 23, "O": 66, "Si": 10}, "density_g_per_cm3": 7.388, "youngs_modulus_gpa": 131.92, "mean_coordination": 5.818, "mean_bond_length_angstrom": 2.006, "formation_energy_ev_per_atom": -3.476, "static_dielectric_constant": 14.475, "refractive_index": 1.931, "tauc_gap_ev": 5.66, "bulk_modulus_gpa": 108.638, "shear_modulus_gpa": 50.832, "electronic_dielectric_constant": 3.637, "hse06_gap_between_levels_at_gamma_ev": 5.668, "failures": [], "structure_from_the_learned_potential": {"cubic_cell_side_angstrom": 10.768, "positions_angstrom": {"Hf": [[0.693, 5.605, 9.177], [5.983, 8.849, 4.393], [6.957, 7.096, 2.215], [3.624, 6.283, 3.907], [9.65, 3.457, 6.247], [0.542, 0.658, 5.509], [9.728, 9.818, 8.484], [1.614, 1.751, 8.492], [1.812, 0.229, 2.556], [4.11, 6.326, 10.342], [4.731, 6.96, 7.249], [3.519, 10.013, 5.791], [6.509, 1.139, 5.678], [1.458, 6.883, 1.865], [2.17, 3.269, 4.085], [2.15, 3.575, 0.658], [6.175, 4.906, 4.977], [8.473, 6.321, 7.033], [5.917, 4.21, 1.485], [4.65, 2.024, 9.92], [9.364, 4.716, 1.604], [4.742, 1.405, 2.872], [9.093, 8.913, 5.256]], "O": [[3.929, 8.573, 0.385], [8.975, 8.59, 9.865], [7.881, 2.1, 6.85], [4.759, 5.599, 8.69], [8.563, 8.288, 7.121], [7.834, 8.121, 3.827], [2.789, 8.335, 6.773], [0.241, 4.464, 4.889], [4.952, 4.344, 3.308], [10.281, 10.003, 3.893], [2.122, 5.679, 0.234], [7.669, 4.13, 0.286], [5.63, 8.695, 2.26], [0.222, 7.341, 0.306], [0.931, 1.765, 3.834], [4.789, 0.049, 9.838], [0.254, 2.198, 6.912], [6.511, 6.405, 6.444], [4.708, 0.88, 6.552], [6.792, 2.081, 3.875], [5.563, 2.184, 1.195], [9.289, 8.98, 1.663], [2.619, 3.348, 6.067], [3.548, 6.997, 2.004], [10.445, 6.082, 2.818], [8.248, 0.397, 8.772], [9.3, 1.945, 4.794], [4.231, 4.118, 0.191], [0.361, 3.787, 1.382], [2.584, 1.845, 10.37], [2.125, 0.454, 6.829], [7.465, 10.183, 5.36], [5.227, 10.736, 4.272], [0.124, 0.278, 1.549], [5.703, 6.72, 3.934], [3.692, 2.426, 8.109], [1.347, 3.777, 9.305], [2.391, 6.805, 8.772], [2.044, 10.372, 4.468], [8.825, 3.063, 2.466], [0.388, 8.241, 8.196], [10.23, 5.178, 7.534], [7.759, 5.579, 8.725], [5.468, 3.257, 6.068], [0.322, 0.383, 9.043], [8.868, 3.113, 8.86], [4.167, 5.694, 5.73], [3.851, 8.51, 3.95], [6.402, 2.333, 9.076], [2.016, 8.875, 2.084], [3.801, 10.534, 2.101], [8.408, 0.497, 2.627], [8.139, 4.691, 5.655], [5.184, 8.799, 6.225], [1.584, 6.833, 4.199], [7.382, 5.169, 2.785], [9.904, 6.932, 5.32], [4.847, 8.129, 8.991], [2.627, 9.5, 9.091], [2.376, 4.877, 2.857], [3.816, 2.069, 4.537], [10.09, 10.222, 6.469], [9.82, 5.068, 10.283], [5.745, 6.161, 0.82], [8.532, 6.728, 0.991], [2.824, 2.177, 2.229]], "Si": [[7.82, 1.893, 8.484], [4.119, 9.376, 9.759], [4.009, 2.511, 6.419], [1.974, 8.299, 8.193], [0.156, 6.044, 4.413], [9.479, 7.937, 0.433], [8.402, 1.91, 3.43], [9.713, 10.344, 2.376], [8.42, 4.479, 9.656], [3.849, 8.755, 2.124]]}}, "structure_relaxed_by_dft": {"cubic_cell_side_angstrom": 10.695, "positions_angstrom": {"Hf": [[0.688, 5.657, 9.124], [5.953, 8.859, 4.349], [6.83, 7.025, 2.214], [3.418, 6.615, 4.117], [9.573, 3.455, 6.284], [0.491, 0.681, 5.424], [9.649, 9.681, 8.42], [1.586, 1.707, 8.427], [1.822, 0.347, 2.496], [4.125, 6.252, 10.221], [4.704, 6.834, 7.18], [3.482, 10.034, 5.692], [6.47, 1.153, 5.704], [1.468, 6.864, 1.858], [2.13, 3.36, 4.093], [2.165, 3.554, 0.561], [6.109, 4.802, 4.821], [8.351, 6.271, 6.986], [5.906, 4.102, 1.405], [4.633, 1.952, 9.847], [9.343, 4.696, 1.623], [4.75, 1.58, 2.917], [9.019, 8.85, 5.223]], "O": [[3.888, 8.504, 0.341], [8.863, 8.442, 9.779], [7.872, 2.092, 6.837], [4.81, 5.469, 8.603], [8.459, 8.239, 7.098], [7.753, 8.046, 3.79], [2.706, 8.24, 6.566], [0.245, 4.484, 4.875], [5.028, 3.804, 3.203], [10.17, 9.955, 3.864], [2.176, 5.691, 0.226], [7.676, 4.028, 0.314], [5.583, 8.678, 2.234], [0.214, 7.234, 0.268], [0.913, 1.832, 3.778], [4.817, 10.692, 9.695], [0.237, 2.172, 6.891], [6.45, 6.332, 6.333], [4.705, 0.837, 6.584], [6.824, 2.08, 3.917], [5.557, 2.089, 1.11], [9.268, 8.904, 1.633], [2.574, 3.408, 6.067], [3.518, 7.05, 2.109], [10.345, 6.101, 2.811], [8.193, 0.341, 8.725], [9.297, 1.864, 4.816], [4.203, 4.042, 0.141], [0.476, 3.908, 1.476], [2.561, 1.76, 10.321], [2.103, 0.474, 6.764], [7.416, 10.104, 5.352], [5.233, 0.064, 4.248], [0.117, 0.336, 1.506], [5.549, 6.635, 3.867], [3.639, 2.388, 8.063], [1.34, 3.775, 9.268], [2.487, 6.697, 8.594], [1.976, 10.348, 4.388], [8.861, 3.058, 2.522], [0.392, 8.006, 8.188], [10.139, 5.146, 7.512], [7.688, 5.477, 8.681], [5.417, 3.187, 5.993], [0.336, 0.293, 8.985], [8.893, 3.038, 8.834], [4.113, 5.588, 5.65], [3.806, 8.658, 3.924], [6.386, 2.339, 9.021], [1.979, 8.892, 2.014], [3.795, 10.57, 2.054], [8.342, 0.505, 2.581], [8.045, 4.6, 5.596], [5.103, 8.695, 6.144], [1.394, 7.032, 4.241], [7.26, 5.095, 2.806], [9.706, 6.85, 5.32], [4.879, 7.999, 8.911], [2.661, 9.379, 8.898], [2.429, 5.081, 3.066], [3.637, 1.939, 4.629], [10.111, 10.057, 6.44], [9.785, 5.018, 10.233], [5.684, 6.077, 0.806], [8.445, 6.642, 1.021], [2.835, 2.307, 2.234]], "Si": [[7.801, 1.853, 8.463], [4.128, 9.266, 9.625], [3.931, 2.476, 6.367], [1.978, 8.174, 8.027], [0.086, 6.055, 4.404], [9.392, 7.832, 0.429], [8.402, 1.884, 3.448], [9.654, 10.288, 2.327], [8.403, 4.405, 9.605], [3.806, 8.802, 2.06]]}}, "run_times": ["melt and quench on the learned potential PET-MAD-S 1.6 (with VASP's single points, to correct its pressure), 6 runs (98 to 101 atoms): 3,438 to 6,600 s each on 4 vCPUs (AMD EPYC, Intel Xeon).", "r²SCAN+rVV10 relaxation in VASP, 6 runs (98 to 101 atoms): 397 to 905 s each on 16 vCPUs (AMD EPYC, Intel Xeon).", "r²SCAN response to a field in VASP, 4 runs (98 to 101 atoms): 733 to 1,504 s each on 16 vCPUs (AMD EPYC, Intel Xeon).", "r²SCAN+rVV10 force constants in VASP, 4 runs (98 to 101 atoms): 495 to 974 s each on 16 vCPUs (AMD EPYC, Intel Xeon).", "r²SCAN+rVV10 elastic constants in VASP, 5 runs (99 to 101 atoms): 949 to 1,367 s each on 16 vCPUs (AMD EPYC, Intel Xeon).", "HSE06 levels in VASP, 4 runs (98 to 101 atoms): 151 to 201 s each on 16 vCPUs (AMD EPYC).", "r²SCAN optical spectrum in VASP, 4 runs (98 to 101 atoms): 595 to 964 s each on 16 vCPUs (AMD EPYC).", "r²SCAN+rVV10 elastic constants in VASP, with no result: 1,303 s on 16 vCPUs (AMD EPYC)."]}